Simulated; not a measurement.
{"formula": "PbCuAsS3", "space_group": "Pmn2_1", "property": "relaxed structure and ground state", "method": {"name": "vdW-DF2", "program": "VASP 6.6.1", "in_general": "The crystal is relaxed with density functional theory in VASP, a plane-wave PAW code, using vdW-DF2, a nonlocal van der Waals functional, with spin. DFT starts from a learned potential's guess (PET-MAD or PET-OMat) where that lies near the starting structure, and from the starting structure too where the guess goes far. A few collinear magnetic orders are tried wherever a moment survives, and the relaxation keeps the starting symmetry unless such an order lowers it. All this is at 0 K, for perfectly ordered crystals, without zero-point energy, spin–orbit coupling or a Hubbard U. VASP gives the energies, forces and stresses, and our own optimiser moves the atoms and the cell, with the stress corrected for the finite cutoff.", "caveats": ["Spin–orbit coupling, which is left out, may narrow or close this gap. In our tests on 186 insulators with lead, pooled over methods from PBE and r²SCAN to hybrids and G₀W₀, it took 0.3 eV off the gap in the median, and up to 1.4."]}, "structure": {"cell": {"a": 7.948, "b": 8.55, "c": 9.301}, "sites": [["Pb", "2a", 0, 0.0372, 0], ["Pb", "2a", 0, 0.4221, 0.3173], ["Cu", "4b", 0.2341, 0.2286, 0.735], ["As", "2a", 0, 0.0005, 0.4659], ["As", "2a", 0, 0.566, 0.8844], ["S", "2a", 0, 0.2438, 0.5831], ["S", "2a", 0, 0.7155, 0.1001], ["S", "4b", 0.2232, 0.0457, 0.3041], ["S", "4b", 0.2263, 0.3959, 0.9404]], "relaxed_in": "vdW-DF2", "starting_structure": "a measured one from the Crystallography Open Database", "before_relaxation": {"space_group": "Pmn2_1", "cell": {"a": 7.634, "b": 8.076, "c": 8.737}, "sites": [["Pb", "2a", 0, 0.0537, 0], ["Pb", "2a", 0, 0.421, 0.3134], ["Cu", "4b", 0.2411, 0.2257, 0.7348], ["As", "2a", 0, 0.0041, 0.4646], ["As", "2a", 0, 0.5632, 0.8809], ["S", "2a", 0, 0.2515, 0.5863], ["S", "2a", 0, 0.722, 0.0997], ["S", "4b", 0.2247, 0.0587, 0.3013], ["S", "4b", 0.2294, 0.3958, 0.9507]]}}, "values": {"volume_Å3_per_atom": 26.34, "density_g_per_cm3": 4.64, "formation_energy_eV_per_atom": -0.394, "band_gap_eV": 0.66, "least_direct_gap_eV": 0.69, "magnetic_order": "none"}, "measured": ["Measured at an unlisted temperature: a = 7.634 Å, b = 8.076 Å and c = 8.737 Å (Edenharter et al., Zeitschrift für Kristallographie 131, 397, 1970; COD 9008199). The relaxed volume is 17.3% larger. In the measured cell, the relaxed fractional coordinates put every atom within 0.14 Å of its measured place."], "notes_on_the_results": {"notes": ["Relaxed PbCuAsS₃: space group Pmn2_1, 24 atoms in the primitive cell, 26.34 Å³ per atom, 4.64 g/cm³", "Neighbours: Pb1 has 5 S (1 at 2.90, 2 at 2.94 and 2 at 3.34 Å) and 2 Cu at 3.50 Å [2 more S at 3.60 Å]. Pb2 has 4 S (1 at 2.90, 2 at 2.91 and 1 at 3.22 Å) [PbS₄, all to one side, with angles of 80, 87, 97 and 160°; 2 more S at 3.68 Å]. Cu has 4 S at 2.34 to 2.50 Å and 1 Pb at 3.50 Å [CuS₄ tetrahedron, angles 101 to 115°]. As1 and As2 have 3 S at 2.35 to 2.38 Å [AsS₃ trigonal pyramid]. S1 has 2 Cu at 2.34 Å, 1 As at 2.35 Å and 1 Pb at 2.90 Å. S2 has 1 As at 2.38 Å, 2 Cu at 2.50 Å and 2 Pb at 2.90 and 3.22 Å. S3 has 1 As at 2.36 Å, 1 Cu at 2.46 Å (As–S–Cu 97°) and 2 Pb at 2.94 and 3.34 Å. S4 has 1 As at 2.37 Å, 1 Cu at 2.39 Å (As–S–Cu 102°) and 1 Pb at 2.91 Å. The shortest Cu–Cu distance is 3.72 Å.", "Formation energy: −0.394 eV per atom, from fcc Pb (space group Fm-3m), fcc Cu (space group Fm-3m), grey As (space group R-3m) and orthorhombic S₈ (space group Fddd).", "Magnetism: no moments survive from a start with parallel spins.", "Band gap (vdW-DF2): 0.66 eV, indirect, from Γ to a point near k = (0, 0.2, 0). At their nearest, the two edges' k-points lie 0.15 Å⁻¹ apart. The least direct gap is 0.69 eV, at a point near k = (0, 0.2, 0). Spin–orbit coupling, which is left out, may narrow or close this gap. In our tests on 186 insulators with lead, pooled over methods from PBE and r²SCAN to hybrids and G₀W₀, it took 0.3 eV off the gap in the median, and up to 1.4. Here k is in the reciprocal axes of the conventional cell."]}, "run_times": {"this_calculation": ["The learned potential PET-MAD, first guess at the structure, which DFT may not use (24 atoms): 19 s on 4 vCPUs (AMD EPYC).", "VASP, vdW-DF2 single point, 3 runs (24 atoms): from 85 s (8 k-points, spin-polarised, light settings) to 4.7 min (32 k-points) on 32 vCPUs, summing to 9.0 min.", "The learned potential PET-OMat, finite-difference Hessian to precondition DFT's relaxation (24 atoms): 14 s on 4 vCPUs (Intel Xeon).", "VASP, vdW-DF2 relaxation (24 atoms, 3×3×3 k-mesh, 4 steps): 4.4 min on 32 vCPUs (AMD EPYC).", "VASP, vdW-DF2 single point with band energies (24 atoms, 36 k-points, bands at 85 k-points): 9.7 min on 32 vCPUs (Intel Xeon).", "Together these used 12 vCPU-hours."]}}